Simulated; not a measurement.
{"formula": "Mg14TiVO16", "space_group": "Pmmm", "property": "altermagnetism and spin splitting", "method": {"name": "r²SCAN+U (U = 1.4 eV on Ti and 1 eV on V)", "program": "dft", "known_error": "Its classing of a given order agreed with a second analysis for all 137 antiferromagnets in our tests, so it is as sure as the calculated order and structure."}, "notes": ["In the calculated order, spins are opposed in all of the Ti–Ti pairs at 4.23 Å and in all of the Ti–V pairs at 4.23 Å. The real crystal's pattern can be another.", "The remaining notes are on the crystal's structure and ground state.", "In our tests on oxides, the gap in r²SCAN with a U missed measured ones by 0.5 eV on average, and was about as often too wide as too narrow.", "r²SCAN+U can choose the wrong magnetic order, or give one to a crystal that really has none."], "caution": "The crystal's structure or ground state is in some doubt; see the notes after the results.", "values": {"is_altermagnet": false, "largest_spin_moment_within_a_sphere_μB": 2.18}, "structure": {"cell": {"a": 4.229, "b": 8.49, "c": 8.457}, "sites": [["Mg", "1a", 0, 0, 0], ["Mg", "1c", 0, 0, 0.5], ["Mg", "2o", 0.5, 0.2474, 0], ["Mg", "2p", 0.5, 0.2483, 0.5], ["Mg", "2s", 0.5, 0, 0.2499], ["Mg", "2t", 0.5, 0.5, 0.2531], ["Mg", "4u", 0, 0.2478, 0.2494], ["Ti", "1e", 0, 0.5, 0], ["V", "1g", 0, 0.5, 0.5], ["O", "1b", 0.5, 0, 0], ["O", "1d", 0.5, 0, 0.5], ["O", "1f", 0.5, 0.5, 0], ["O", "1h", 0.5, 0.5, 0.5], ["O", "2m", 0, 0.2387, 0], ["O", "2n", 0, 0.2452, 0.5], ["O", "2q", 0, 0, 0.2516], ["O", "2r", 0, 0.5, 0.2506], ["O", "4v", 0.5, 0.2511, 0.2503]], "relaxed_in": "r²SCAN+U (U = 1.4 eV on Ti and 1 eV on V)", "starting_structure": "a calculated one from the Alexandria database"}, "ground_state": {"method": "r²SCAN+U", "program": "dft", "energy_above_hull_meV_per_atom": 49, "magnetic_order": "antiferromagnetic"}, "notes_on_the_results": {"notes": ["It isn't an altermagnet, since a translation takes one spin's atoms to the other's, which makes the two spins' bands the same at every k-point. None of the orders that were searched is one.", "The remaining notes are on the crystal's structure and ground state.", "The lowest calculated mixture of competing phases rests on the fitted energy of V, with which that metal's compounds are usually off by 0.1 eV for each of its atoms, and seldom by over 0.3. Alloys and other metal-rich compounds of V are left out in r²SCAN+U, and one of them might lower the mixture."]}}